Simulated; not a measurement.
{"formula": "CdIn2Te4", "space_group": "I-4", "property": "relaxed structure and ground state", "method": {"name": "r²SCAN+D3", "program": "dft", "in_general": "The crystal is relaxed with density functional theory in a plane-wave PAW code, using r²SCAN+D3, with spin. That is r²SCAN, a meta-GGA functional, with the D3(BJ) correction for dispersion forces. DFT starts from a learned potential's guess (PET-MAD or PET-OMat) where that lies near the starting structure, and from the starting structure too where the guess goes far. A few collinear magnetic orders are tried wherever a moment survives, and the relaxation keeps the starting symmetry unless such an order lowers it. All this is at 0 K, for perfectly ordered crystals, without zero-point energy, spin–orbit coupling or a Hubbard U. D3 adds an attraction between pairs of atoms, whose strength goes by their elements and their numbers of neighbours. It is used with Becke–Johnson damping and without its three-body term. D4 has one, but its pair terms differ too, since they depend on charges and have other fitted numbers. In the binding between layers, chains or molecules, that difference outweighed the triples in about half of 38 crystals that we compared. For some elements the pairs' strength can change abruptly with the number of neighbours, which put steps of up to 75 meV per atom in the energies of their measured crystals as we scaled the cells. Such steps turned up with Cr, Mn, Fe, Co, Ni, Ge, Mo, Tc, Ru, Pd, In, Sn, W, Re, Tl and Pb, though seldom with some of them.", "caveats": ["Spin–orbit coupling, which is left out, may narrow this gap. In our tests on 257 tellurides, pooled over methods from PBE and r²SCAN to hybrids and G₀W₀, it took 0.2 eV off the gap in the median, and up to 0.6."]}, "notes": ["The dispersion term of r²SCAN+D3 can change abruptly with an atom's number of neighbours. As we scaled measured crystals' cells, this put steps of up to 5 meV per atom in the energies of some with In. We didn't check this crystal or its elements' references for such a step. One could make its cell and energy wrong."], "structure": {"cell": {"a": 6.299, "c": 12.485}, "sites": [["Cd", "2a", 0, 0, 0], ["In", "2b", 0, 0, 0.5], ["In", "2c", 0, 0.5, 0.25], ["Te", "8g", 0.2243, 0.2712, 0.6374]], "relaxed_in": "r²SCAN+D3", "starting_structure": "a measured one from the Crystallography Open Database", "before_relaxation": {"space_group": "I-4", "cell": {"a": 6.205, "c": 12.401}, "sites": [["Cd", "2a", 0, 0, 0], ["In", "2b", 0, 0, 0.5], ["In", "2c", 0, 0.5, 0.25], ["Te", "8g", 0.24, 0.26, 0.63]]}}, "values": {"volume_Å3_per_atom": 35.39, "density_g_per_cm3": 5.71, "formation_energy_eV_per_atom": -0.484, "band_gap_eV": 1.38, "least_direct_gap_eV": 1.38, "magnetic_order": "none"}, "measured": ["Measured at an unlisted temperature: a = 6.205 Å and c = 12.401 Å (Hahn et al., Zeitschrift für anorganische und allgemeine Chemie 279, 241, 1955; COD 1537379). The relaxed volume is 3.8% larger. In the measured cell, the relaxed fractional coordinates put every atom within 0.16 Å of its measured place."], "notes_on_the_results": {"notes": ["Relaxed CdIn₂Te₄: space group I-4, 7 atoms in the primitive cell, 35.39 Å³ per atom, 5.71 g/cm³", "Neighbours: Cd has 4 Te at 2.83 Å [CdTe₄ tetrahedron]. In1 has 4 Te at 2.80 Å [InTe₄ tetrahedron, angles 105 to 112°]. In2 has 4 Te at 2.81 Å [InTe₄ tetrahedron, angles 104 to 120°]. Te has 2 In at 2.80 and 2.81 Å and 1 Cd at 2.83 Å.", "Formation energy: −0.484 eV per atom, from hcp Cd (space group P6_3/mmc), fcc In (space group Fm-3m, not its usual form) and trigonal Te (space group P3_121).", "Magnetism: no moments survive from a start with parallel spins.", "Band gap (r²SCAN+D3): 1.38 eV, direct, at Γ. Spin–orbit coupling, which is left out, may narrow this gap. In our tests on 257 tellurides, pooled over methods from PBE and r²SCAN to hybrids and G₀W₀, it took 0.2 eV off the gap in the median, and up to 0.6."]}, "run_times": {"this_calculation": ["r²SCAN+D3 single point (7 atoms, 36 k-points, spin-polarised): 12 s on 4 vCPUs (Intel Xeon).", "r²SCAN+D3 relaxation (7 atoms, 36 k-points, 6 steps): 17 s on 4 vCPUs (Intel Xeon).", "r²SCAN+D3 relaxation (7 atoms, 144 k-points, 5 steps): 8 s on 16 vCPUs (AMD EPYC).", "r²SCAN+D3 single point with band energies, 2 runs (7 atoms, 36 k-points): 7 s (bands at 3 k-points) and 18 s (bands at 49 k-points) on 4 vCPUs (Intel Xeon).", "s-dftd3, D3 dispersion energies at several volumes (7 atoms): 1 s on 4 vCPUs (AMD EPYC).", "Together these used 5.8 vCPU-minutes."]}}